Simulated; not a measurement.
{"formula": "CsLiSbCl6", "space_group": "P312", "property": "orbital make-up of the electronic states", "method": {"name": "r²SCAN+rVV10, with Löwdin's projections of the states", "program": "our DFT code", "known_error": "In our tests on 61 crystals, our DFT code and VASP agreed within 0.05 eV on a centre and 1 point on a share nine times in ten, but another choice of orbitals often changes a share by 10 to 60% of itself, and typically moves a centre by 0.1 eV, or by 0.3 for an early metal's d and 0.7 for a metal's p."}, "notes": ["Our DFT code projects the states on free atoms' orbitals, made orthogonal by Löwdin's method, and our own script averages over energy, so counts and shares are approximate.", "A shell's centre is the mean energy of the middle 80% of its filled states, over all its element's atoms, and its marks are the means around their 10% and 90% points. Its count includes its share of the bonds, so a formally empty shell has one too.", "Energies are from the valence-band top, and states are counted down to −17 eV. A shell may have gaps between its marks, so its centre is a mean and needn't be a level. Weight in a distant band can pull a mark far out, and the centre too.", "The shares of the highest filled and the lowest empty state are means over any states that are degenerate with them. Those within 0.3 eV can differ, since a flatter band nearby can outweigh that state.", "The rest of the states lies in shells that aren't named, such as most elements' outer s, or in no orbital, as between the atoms. Most metals' empty p shells aren't projected on, so their neighbours' counts and shares take in part of that weight.", "The empty d shell of Cs isn't projected on, so the other atoms' shares take in part of that weight.", "These states are calculated without spin–orbit coupling, which would split Cs 5p and Sb 5p.", "The remaining notes are on the crystal's structure and ground state.", "r²SCAN+rVV10 can choose the wrong magnetic order, or give one to a crystal that really has none."], "caution": "The crystal's structure or ground state is in some doubt; see the notes after the results.", "structure": {"cell": {"a": 6.533, "c": 7.801}, "sites": [["Cs", "1a", 0, 0, 0], ["Li", "1d", "1/3", "2/3", 0.5], ["Sb", "1f", "2/3", "1/3", 0.5], ["Cl", "6l", 0.3674, 0.0029, 0.6861]], "relaxed_in": "r²SCAN+rVV10", "starting_structure": "a calculated one from the Alexandria database"}, "values": {"filled_shells": {"Cs 5p": {"electrons_per_atom": 6.0, "centre_eV": -7.43, "lower_mark_eV": -7.5, "upper_mark_eV": -7.1}, "Sb 5s": {"electrons_per_atom": 1.7, "centre_eV": -8.84, "lower_mark_eV": -16.0, "upper_mark_eV": -0.1}, "Sb 5p": {"electrons_per_atom": 2.0, "centre_eV": null, "lower_mark_eV": null, "upper_mark_eV": -4.6}, "Cl 3p": {"electrons_per_atom": 5.5, "centre_eV": -2.73, "lower_mark_eV": -4.7, "upper_mark_eV": -1.8}}, "shares_within_0.3_eV_of_the_valence_band_top_percent": {"Cl 3p": 68, "Sb 5s": 28, "the rest": 3}, "shares_within_0.3_eV_of_the_conduction_band_bottom_percent": {"Cl 3p": 67, "Sb 5s": 29, "the rest": 3}, "shares_of_the_highest_filled_state_percent": {"Cl 3p": 69, "Sb 5s": 29, "the rest": 2}, "shares_of_the_lowest_empty_state_percent": {"Cl 3p": 65, "Sb 5s": 29, "the rest": 7}}, "ground_state": {"method": "r²SCAN+rVV10", "program": "our DFT code", "energy_above_hull_meV_per_atom": 94, "magnetic_order": "antiferromagnetic", "kind_of_order_is_decided_in_this_method": false}, "notes_on_the_results": {"notes": ["Part of Sb 5p lies far down, among the s bands, which pull its lower mark down to −15.3 eV, and can pull its centre too, which comes out at −6.87 eV, so neither is given as a value.", "The highest energy at which Cs 5p holds most of the states is −7.27 eV, and the next band begins 2.20 eV above that.", "The remaining notes are on the crystal's structure and ground state.", "The magnetic order is undecided, since the lowest states are too close to rank with confidence.", "The gap depends on the order: in r²SCAN+rVV10 and on the same k-points, another state, with a net moment of 1.0 μB per formula unit, has a gap that is 0.12 eV narrower.", "In r²SCAN+rVV10, a gap as narrow as this crystal's is often half the real one, or less.", "By the formula's charges, its Sb has a partly filled s shell, so in the real crystal those ions may split into two valences, and have no moments. In our tests the lowest forms of BaBiO₃, SrBiO₃ and BiO₂ had two Bi sites and no moments."]}, "run_times": {"this_property": ["Our DFT code, r²SCAN+rVV10 single point with density of states (18 atoms, 75 k-points, 400-point k-mesh for the density of states, spin-polarised): 84 s on 16 vCPUs (Intel Xeon)."]}}